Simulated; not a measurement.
{"formula": "BaSrLaWO6", "space_group": "P222", "property": "relaxed structure and formation energy", "method": {"name": "r²SCAN+U (U = 3 eV on W)", "program": "dft", "known_error": "On oxides and halides with a U in our tests, it missed measured formation enthalpies by 0.03 eV per atom and volumes by 1% on average. Its competing phases and elements may have used any of our builds. Put on one zero, their energies agreed within 0.13 meV per atom in nine of ten, but about one magnetic run in fifty ended in another state."}, "notes": ["DFT took every step of the relaxation. No distortion of lower symmetry was looked for, except any that an order of spins or orbitals brings, so the crystal may be unstable against one.", "The values with spin–orbit coupling rest on a further run, with no atom moved and the spins started along c. All the others leave it out.", "The hull is built from a list of measured and predicted phases of these elements, in the same method. Most of those were relaxed by a learned potential and then loosely by DFT, which in a few left the potential's cell as it was.", "The energies of the metals with a U, and of O₂, F₂ and Cl₂, each have a shift that is fitted to measured formation enthalpies.", "A label such as Ba1 counts that element's sites, in the structure's order.", "The relaxed crystal is itself among the listed phases, one from the Materials Project.", "The formation energy isn't corrected for spin–orbit coupling.", "The gap in r²SCAN+U may be too narrow, but a U on Mo or W can also open a gap in a crystal that is really a metal.", "The magnetic orders were compared without spin–orbit coupling, which is strong on W, and can change which is lowest.", "r²SCAN+U can choose the wrong magnetic order, or give one to a crystal that really has none.", "A U can give moments to a compound with one d electron that really has none, as it does the metal SrVO₃, and VO₂, whose ions really pair."], "caution": "Some of these results are doubtful; see the notes after them.", "structure": {"cell": {"a": 8.427, "b": 8.542, "c": 8.667}, "sites": [["Ba", "1a", 0, 0, 0], ["Ba", "1b", 0.5, 0, 0], ["Ba", "1c", 0, 0.5, 0], ["Ba", "1h", 0.5, 0.5, 0.5], ["Sr", "1d", 0, 0, 0.5], ["Sr", "1e", 0.5, 0.5, 0], ["Sr", "1f", 0.5, 0, 0.5], ["Sr", "1g", 0, 0.5, 0.5], ["La", "4u", 0.251, 0.2505, 0.2516], ["W", "4u", 0.2495, 0.2517, 0.7461], ["O", "4u", 0.0273, 0.302, 0.7625], ["O", "4u", 0.2246, 0.2859, 0.5171], ["O", "4u", 0.2008, 0.0211, 0.7206], ["O", "4u", 0.2669, 0.2253, 0.9775], ["O", "4u", 0.3041, 0.4782, 0.7773], ["O", "4u", 0.4708, 0.1965, 0.7187]], "relaxed_in": "r²SCAN+U (U = 3 eV on W)", "before_relaxation": {"source": "a calculated one from the Materials Project", "space_group": "P222", "cell": {"a": 8.639, "b": 8.651, "c": 8.66}, "sites": [["Ba", "1a", 0, 0, 0], ["Ba", "1b", 0.5, 0, 0], ["Ba", "1c", 0, 0.5, 0], ["Ba", "1h", 0.5, 0.5, 0.5], ["Sr", "1d", 0, 0, 0.5], ["Sr", "1e", 0.5, 0.5, 0], ["Sr", "1f", 0.5, 0, 0.5], ["Sr", "1g", 0, 0.5, 0.5], ["La", "4u", 0.2504, 0.2504, 0.2524], ["W", "4u", 0.2498, 0.2504, 0.7468], ["O", "4u", 0.02, 0.2821, 0.7782], ["O", "4u", 0.211, 0.2931, 0.5195], ["O", "4u", 0.2128, 0.0216, 0.7098], ["O", "4u", 0.279, 0.2198, 0.9782], ["O", "4u", 0.2917, 0.4776, 0.787], ["O", "4u", 0.478, 0.209, 0.7077]]}}, "values": {"formation_energy_eV_per_atom": -3.033, "energy_above_hull_meV_per_atom": 88, "band_gap_eV": 1.1, "gap_is_direct": false, "least_direct_gap_eV": 1.12, "density_g_per_cm3": 6.85, "volume_Å3_per_atom": 15.6, "magnetic_order": "antiferromagnetic", "kind_of_order_is_decided_in_this_method": false, "net_moment_μB_per_formula_unit": 0.0, "band_gap_with_spin_orbit_eV": 1.11, "dimensions_of_bonding": 3, "is_polar": false, "nearest_neighbours_Å": {"W–O": 1.93, "La–O": 2.33, "Sr–O": 2.54, "Ba–O": 2.67}, "neighbours": {"Ba1": "12 O (4 at 2.96, 4 at 2.97 and 4 at 3.31 Å)", "Ba2": "8 O (4 at 2.76 and 4 at 2.97 Å) [distorted BaO₈ cube; 4 more O at 3.50 Å]", "Ba3": "12 O (4 at 2.67, 4 at 3.21 and 4 at 3.26 Å)", "Ba4": "12 O (4 at 2.92, 4 at 2.96 and 4 at 3.22 Å)", "Sr1 and Sr2": "8 O (4 at 2.55 to 2.56 and 4 at 3.07 to 3.09 Å) [more O from 3.45 Å]", "Sr3": "8 O (4 at 2.54 and 4 at 3.17 Å) [4 more O at 3.37 Å]", "Sr4": "8 O (4 at 2.64 and 4 at 2.84 Å) [distorted SrO₈ cube]", "La": "6 O at 2.33 to 2.40 Å [LaO₆ octahedron]", "W": "6 O at 1.93 to 2.02 Å [WO₆ octahedron]", "O1": "1 W at 1.93 Å, 1 La at 2.39 Å, 2 Ba at 2.67 and 3.31 Å and 1 Sr at 2.84 Å", "O2 and O3": "1 W at 2.02 Å, 1 La at 2.33 to 2.37 Å, 2 Sr (1 at 2.56 to 2.64 and 1 at 3.09 to 3.17 Å) and 1 Ba at 2.96 Å", "O4": "1 W at 2.02 Å, 1 La at 2.39 Å, 3 Ba (1 at 2.76, 1 at 2.97 and 1 at 3.26 Å) and 1 Sr at 3.07 Å", "O5 and O6": "1 W at 1.94 to 2.01 Å, 1 La at 2.37 to 2.40 Å, 1 Sr at 2.54 to 2.55 Å and 2 Ba at 2.92 to 3.22 Å"}, "shortest_distances_of_other_pairs_Å": {"Sr–W": 3.67, "Ba–W": 3.67, "Ba–La": 3.68, "Sr–La": 3.69}, "lowest_mixture_of_other_formulas": [{"formula": "Ba2SrWO6", "space_group": "C2/m", "share_of_atoms": 0.5, "formation_energy_eV_per_atom": -2.991, "structure_is_from": "the Materials Project"}, {"formula": "SrLa2WO7", "space_group": "P2_1/c", "share_of_atoms": 0.275, "formation_energy_eV_per_atom": -3.29, "structure_is_from": "the Materials Project"}, {"formula": "La2O3", "space_group": "P-3m1", "share_of_atoms": 0.125, "formation_energy_eV_per_atom": -3.771, "structure_is_from": "the Materials Project"}, {"formula": "Sr3WO6", "space_group": "Cc", "share_of_atoms": 0.083, "formation_energy_eV_per_atom": -2.989, "structure_is_from": "the Materials Project"}, {"formula": "W", "share_of_atoms": 0.017}], "energy_above_that_mixture_meV_per_atom": 88, "lower_form_from_a_second_start": {"space_group": "P1", "cell": {"a": 8.478, "b": 8.511, "c": 8.636, "alpha": 90.37, "beta": 90.84, "gamma": 90.09}, "sites": [["Ba", "1a", 0, 0, 0], ["Ba", "1a", 0.0006, 0.4944, 0.5003], ["Ba", "1a", 0.5, 0.0213, 0.9931], ["Ba", "1a", 0.5009, 0.5205, 0.9985], ["Sr", "1a", 0.0013, 0.4817, 0.9943], ["Sr", "1a", 0.5002, 0.0405, 0.4997], ["Sr", "1a", 0.5016, 0.5028, 0.4906], ["Sr", "1a", 0.9955, 0.9713, 0.4945], ["La", "1a", 0.2458, 0.2541, 0.7445], ["La", "1a", 0.2532, 0.7556, 0.2476], ["La", "1a", 0.7448, 0.7543, 0.7464], ["La", "1a", 0.755, 0.2542, 0.2493], ["W", "1a", 0.2491, 0.754, 0.7429], ["W", "1a", 0.2507, 0.2554, 0.2497], ["W", "1a", 0.7498, 0.7535, 0.2501], ["W", "1a", 0.7507, 0.2552, 0.7442], ["O", "1a", 0.0233, 0.2045, 0.2994], ["O", "1a", 0.0282, 0.8068, 0.7575], ["O", "1a", 0.1929, 0.5236, 0.775], ["O", "1a", 0.2016, 0.4741, 0.2263], ["O", "1a", 0.2084, 0.2357, 0.0171], ["O", "1a", 0.2138, 0.7356, 0.5122], ["O", "1a", 0.2782, 0.7774, 0.974], ["O", "1a", 0.2994, 0.2868, 0.4781], ["O", "1a", 0.2996, 0.0354, 0.2673], ["O", "1a", 0.3018, 0.9839, 0.7153], ["O", "1a", 0.4651, 0.6925, 0.7169], ["O", "1a", 0.4821, 0.2935, 0.2095], ["O", "1a", 0.5221, 0.6921, 0.2726], ["O", "1a", 0.5289, 0.2873, 0.7823], ["O", "1a", 0.6999, 0.9735, 0.2815], ["O", "1a", 0.7013, 0.2873, 0.5153], ["O", "1a", 0.7022, 0.0224, 0.7185], ["O", "1a", 0.7169, 0.7833, 0.0189], ["O", "1a", 0.7831, 0.7263, 0.4788], ["O", "1a", 0.7913, 0.2335, 0.9754], ["O", "1a", 0.7986, 0.4836, 0.7723], ["O", "1a", 0.804, 0.5348, 0.2156], ["O", "1a", 0.966, 0.2073, 0.6977], ["O", "1a", 0.9804, 0.8089, 0.2358]]}}, "notes_on_the_results": {"notes": ["A second start reached a lower form with another magnetic state, so the kind of order isn't decided.", "Through its 8 to 12 O, each Ba shares faces with 0 to 2 Ba, 0 to 2 Sr, 0 to 4 La and 0 to 4 W, edges with 0 to 2 Ba, 2 to 6 Sr, 0 to 4 La and 0 to 4 W, and corners with 0 to 8 Ba and 0 to 12 Sr. Through its 8 O, Sr1 shares edges with 2 Ba, 4 Sr, 4 La and 4 W, and corners with 4 Ba. Through its 8 O, Sr2 shares faces with 2 Ba, edges with 4 Ba, 4 La and 4 W, and corners with 4 Ba. Through their 8 O, Sr3 and Sr4 each share edges with 4 Ba, 2 Sr, 4 La and 4 W, and corners with 4 Ba. Through its 6 O, La shares faces with 3 Ba, edges with 1 Ba and 4 Sr, and corners with 6 W. Through its 6 O, W shares faces with 3 Ba, edges with 1 Ba and 4 Sr, and corners with 6 La.", "Started from a learned potential's guess instead, DFT relaxes the crystal into another form, with space group P1 and 15.58 Å³ per atom, which is 9 meV per atom lower. That form is ferromagnetic, with moments of up to 0.43 μB within atomic spheres.", "Neighbours in that form: Ba1 has 8 O (4 at 2.62 to 2.67 and 4 at 3.03 to 3.17 Å) [2 more O at 3.42 to 3.49 Å]. Ba2 and Ba3 have 10 O at 2.71 to 3.10 Å [more O from 3.46 Å]. Ba4 has 10 O at 2.67 to 3.26 Å [2 more O at 3.47 to 3.48 Å]. Sr1 and Sr2 have 6 O at 2.54 to 2.76 Å [more O from 3.22 Å]. Sr3 has 8 O (4 at 2.49 to 2.55 and 4 at 3.00 to 3.15 Å) [2 more O at 3.40 to 3.48 Å]. Sr4 has 10 O (6 at 2.62 to 2.75 and 4 at 3.09 to 3.31 Å) [2 more O at 3.68 to 3.72 Å]. La1, La2, La3 and La4 have 6 O at 2.32 to 2.45 Å [LaO₆ octahedron, angles 84 to 94°]. W1, W2, W3 and W4 have 6 O at 1.92 to 2.04 Å [WO₆ octahedron, angles 86 to 92°]. O1, O4, O21, O22 and O23 have 1 W at 1.92 to 2.03 Å, 1 La at 2.35 to 2.44 Å, 1 Sr at 2.56 to 2.67 Å and 2 Ba at 2.93 to 3.26 Å. O2, O11, O13 and O24 have 1 W at 1.92 to 2.02 Å, 1 La at 2.35 to 2.44 Å, 1 Ba at 2.62 to 2.86 Å and 1 Sr at 2.49 to 2.69 Å. O3, O5 and O20 have 1 W at 2.03 to 2.04 Å, 1 La at 2.35 to 2.39 Å, 1 Sr at 2.54 to 2.76 Å and 2 Ba (1 at 2.67 to 2.87 and 1 at 3.06 to 3.22 Å). O6, O9, O10, O15 and O17 have 1 W at 1.92 to 2.03 Å, 1 La at 2.32 to 2.45 Å, 1 Ba at 2.73 to 3.02 Å and 2 Sr (1 at 2.54 to 2.74 and 1 at 3.09 to 3.31 Å). O7 and O18 have 1 W at 2.02 to 2.03 Å, 1 La at 2.38 Å and 3 Ba at 2.75 to 3.04 Å. O8 and O16 have 1 W at 2.02 to 2.04 Å, 1 La at 2.36 to 2.37 Å, 2 Sr at 2.51 to 2.71 Å and 1 Ba at 3.09 to 3.10 Å. O12 has 1 W at 2.02 Å, 1 La at 2.36 Å, 2 Ba at 2.67 and 2.97 Å and 1 Sr at 3.00 Å. O14 has 1 W at 1.93 Å, 1 La at 2.43 Å, 2 Ba at 2.73 and 2.93 Å and 2 Sr at 3.13 and 3.22 Å. O19 has 1 W at 2.01 Å, 1 La at 2.35 Å, 1 Ba at 2.71 Å and 2 Sr at 2.75 and 3.05 Å. The shortest Sr–W distance is 3.47 Å, Sr–La 3.54 Å, Ba–La 3.59 Å, Ba–W 3.59 Å and Sr–Sr 3.94 Å.", "The other values and the later notes are of the crystal, and not of that form.", "The formation energy is relative to bcc Ba, fcc Sr (ferromagnetic in r²SCAN, unlike the real metal; the moments lower that metal by about 8 meV per Sr atom), double hcp La, W's fitted energy and O₂'s fitted energy.", "Another structure of this formula, one from the Materials Project in space group P-1, lies 11 meV per atom below the crystal. That structure has a formation energy of −3.044 eV per atom and 15.5 Å³ per atom, and is listed with 20 atoms in its primitive cell. On its own mesh of k-points, that structure's gap is 1.3 eV in r²SCAN+U (a full calculation may find another magnetic order, and a gap that differs by about 1 eV).", "The lowest calculated mixture of competing phases rests on the fitted energy of W, with which that metal's compounds are usually off by 0.1 eV for each of its atoms, and seldom by over 0.3. Alloys and other metal-rich compounds of W are left out in r²SCAN+U, and one of them might lower the mixture.", "Occupations of the d shells' natural orbitals, out of 1 for each spin, with U = 3 eV on W: W, majority 0.96, 0.39, 0.36, 0.29 × 2 and minority 0.37, 0.36, 0.26 × 2, 0.22.", "The electrons with a U may settle in several states, and this is the lowest that a search found in this cell.", "The band gap is indirect, from the zone-boundary point k = (0, 0.5, 0) to Γ. The least direct gap lies at the zone-boundary point k = (0, 0.5, 0). Here k is in the reciprocal axes of the conventional cell."]}, "run_times": {"relaxation_and_ground_state": ["The learned potential PET-MAD, first guess at the structure, which DFT may not use (40 atoms): 11 s on 4 vCPUs (AMD EPYC).", "r²SCAN+U single point, 88 runs: from 11 s (40 atoms, 12 k-points, spin-polarised, light settings) to 9.4 min (80 atoms, 36 k-points, spin-polarised) on 16 vCPUs, summing to 99 min.", "r²SCAN+U search for the lowest filling of the orbitals, 5 runs (40 atoms, 4 k-points, spin-polarised, light settings): 1.7 to 68 min each on 4 vCPUs (Intel Xeon), summing to 2.1 h.", "r²SCAN+U relaxation, 10 runs (spin-polarised): from 76 s (40 atoms, 3×3×3 k-mesh, 6 steps) to 19 min (80 atoms, 36 k-points, 2 steps) on 16 vCPUs (Intel Xeon), summing to 76 min.", "r²SCAN+U single point with band energies, 3 runs (40 atoms, spin-polarised): from 82 s (3×3×3 k-mesh, bands at 13 k-points) to 3.9 min (72 k-points, bands at 30 k-points) on 16 vCPUs (Intel Xeon), summing to 9.1 min.", "r²SCAN+U+SOC single point with band energies (40 atoms, 3×3×3 k-mesh, bands at 13 k-points): 93 s on 16 vCPUs (AMD EPYC).", "Together these used 58 vCPU-hours."]}}